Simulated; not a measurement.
{"formula": "C10H7F3N2O2S", "space_group": "P-1", "property": "refractive index and optical absorption", "method": {"name": "r²SCAN+rVV10 by independent particles, moved to HSE06's gap, without excitons, local fields, phonons or spin–orbit coupling", "program": "dft", "known_error": "In our tests on three crystals of molecules or rare-gas atoms the refractive index was 6 to 9% too high, partly because their relaxed cells are denser than the measured ones."}, "notes": ["Local fields, which are strong in a molecule or a molecular ion, would lower the index most along its bonds, and can halve the birefringence, though they hardly changed a carbonate's.", "The onsets rest on HSE06's gap, which is too narrow in such crystals, and leave out excitons, which lower a real edge and so take back much of that error, or reverse it. In our two tests, that gap lay 0.3 and 0.4 eV above the measured edge of absorption.", "Coordinates of k are in the reciprocal axes of the conventional cell.", "The remaining notes are on the crystal's structure and ground state.", "In a crystal of molecules, the gap in r²SCAN+rVV10 was typically 35 to 45% narrower than by G₀W₀ in our tests."], "values": {"refractive_index_at_long_wavelengths": 1.82, "electronic_permittivity": 3.3, "refractive_index_at_589_nm": 1.89, "refractive_index_at_589_nm_by_polarisation": {"at 7° from a": 1.57, "at 48° from b": 1.87, "at 26° from c": 2.19}, "birefringence_at_long_wavelengths": 0.503, "birefringence_at_589_nm": 0.614, "abbe_number": 13, "onset_of_direct_absorption_at_1_per_μm_eV": 3.62, "onset_above_band_gap_eV": 0.01, "onset_of_direct_absorption_at_10_per_μm_eV": 3.62, "direct_absorption_at_589_nm_per_μm": 0, "efficiency_of_an_ideal_solar_cell_0.5_μm_thick_by_direct_absorption_percent": 0.8}, "structure": {"cell": {"a": 6.586, "b": 8.859, "c": 10.128, "alpha": 108.26, "beta": 98.21, "gamma": 109.9}, "sites": [["C", "2i", 0.0226, 0.3146, 0.08], ["C", "2i", 0.1965, 0.9251, 0.389], ["C", "2i", 0.2278, 0.0528, 0.3349], ["C", "2i", 0.2386, 0.847, 0.5995], ["C", "2i", 0.2502, 0.9722, 0.5406], ["C", "2i", 0.3113, 0.2294, 0.4288], ["C", "2i", 0.3295, 0.1504, 0.6357], ["C", "2i", 0.3594, 0.278, 0.5765], ["C", "2i", 0.3628, 0.0628, 0.837], ["C", "2i", 0.3786, 0.1901, 0.7862], ["H", "2i", 0.1317, 0.7889, 0.3178], ["H", "2i", 0.19, 0.0187, 0.2192], ["H", "2i", 0.1903, 0.7112, 0.5331], ["H", "2i", 0.3347, 0.3275, 0.3832], ["H", "2i", 0.4065, 0.085, 0.9506], ["H", "2i", 0.4194, 0.413, 0.6492], ["H", "2i", 0.4315, 0.3224, 0.8626], ["O", "2i", 0.059, 0.454, 0.3521], ["O", "2i", 0.1952, 0.4984, 0.8232], ["N", "2i", 0.2979, 0.8935, 0.7427], ["N", "2i", 0.3317, 0.7807, 0.8052], ["S", "2i", 0.117, 0.6138, 0.7808], ["F", "2i", 0.0518, 0.1726, 0.0834], ["F", "2i", 0.1031, 0.7267, 0.052], ["F", "2i", 0.224, 0.4386, 0.1035]], "relaxed_in": "r²SCAN+rVV10", "starting_structure": "a measured one from the Crystallography Open Database"}, "ground_state": {"method": "r²SCAN+rVV10", "program": "dft", "energy_above_hull_meV_per_atom": 361, "magnetic_order": "none"}, "notes_on_the_results": {"notes": ["Every transition is moved up by 0.70 eV, which makes the least direct gap 3.62 eV, as in HSE06. That is also its band gap, to within 0.02 eV.", "The transition across r²SCAN+rVV10's least direct gap, at the zone-boundary point k = (0, 0.5, −0.5), is weak: its Kane energy 2|p|²/m is 1.00 eV, as a mean over polarisations. The first transition at that point whose mean Kane energy is 1 eV or more lies 0.77 eV higher. But absorption is strong just above that gap, so the transition across the least direct gap doesn't describe the edge.", "Some polarisation reaches 1 per μm at 3.62 eV, and at 4.13 eV all of them do, a spread of 0.52 eV. The first polarisation lies at 17° from c and the last at 53° from a, 86° apart.", "Up to 11 eV, the mean ε₂, smoothed by 0.1 eV, has 5 peaks, of which the lowest in energy and the most prominent are 2.5 at 3.7 eV, 7.8 at 4.8 eV, 2.5 at 5.3 eV and 2.0 at 8.0 eV."]}, "run_times": {"this_property": ["HSE06 single point with band energies (50 atoms, 24 k-points, bands at 4 k-points): 16 s on 32 vCPUs (AMD EPYC).", "r²SCAN+rVV10 single point with independent-particle optics (50 atoms, 45 k-points, 218 bands, k·p interpolation between the k-points): 33 s on 16 vCPUs (AMD EPYC).", "r²SCAN+rVV10 single point with independent-particle optics (50 atoms, 45 k-points, 1 k-point for the optics, 71 empty bands): 28 s on 16 vCPUs (AMD EPYC).", "Together these used 25 vCPU-minutes."]}}